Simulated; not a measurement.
{"formula": "NdCdPO", "space_group": "R-3m", "property": "orbital make-up of the electronic states", "method": {"name": "r²SCAN, with Löwdin's projections of the states", "program": "our DFT code", "known_error": "In our tests on 61 crystals, our DFT code and VASP agreed within 0.05 eV on a centre and 1 point on a share nine times in ten, but another choice of orbitals often changes a share by 10 to 60% of itself, and typically moves a centre by 0.1 eV, or by 0.3 for an early metal's d and 0.7 for a metal's p."}, "notes": ["Our DFT code projects the states on free atoms' orbitals, made orthogonal by Löwdin's method, and our own script averages over energy, so counts and shares are approximate.", "A shell's centre is the mean energy of the middle 80% of its filled states, over all its element's atoms, and its marks are the means around their 10% and 90% points. Its count includes its share of the bonds, so a formally empty shell has one too.", "What a shell has below the lowest energy that is counted, as in the 2s bands of N, O and F, is left out, so its count can be short.", "In our tests against measurement (in arXiv:1505.05245 and arXiv:2007.11150), r²SCAN put the d states of Zn and Cd 1.6 to 3.2 eV too high.", "Energies are from the valence-band top, and states are counted down to −12 eV, or −17 for Cd 4d. A shell may have gaps between its marks, so its centre is a mean and needn't be a level. Weight in a distant band can pull a mark far out, and the centre too.", "The shares of the highest filled and the lowest empty state are means over any states that are degenerate with them. Those within 0.3 eV can differ, since a flatter band nearby can outweigh that state.", "The rest of the states lies in shells that aren't named, such as most elements' outer s, or in no orbital, as between the atoms. Most metals' empty p shells aren't projected on, so their neighbours' counts and shares take in part of that weight.", "The d shell of Nd is wide enough to take in part of the neighbours' states, so its weight in the filled states can be too high.", "The remaining notes are on the crystal's structure and ground state.", "Nd is calculated as trivalent, with its 4f electrons held in the core, so their moment and levels are left out. Its PAW file is pslibrary's, regenerated with an added f projector that was set by agreement with VASP.", "The gap in r²SCAN is typically 20 to 30% too narrow, by our tests."], "values": {"filled_shells": {"Nd 5d": {"electrons_per_atom": 1.5, "centre_eV": -3.94, "lower_mark_eV": -6.7, "upper_mark_eV": -1.7}, "Cd 4d": {"electrons_per_atom": 10.0, "centre_eV": -8.89, "lower_mark_eV": -9.6, "upper_mark_eV": -8.2}, "P 3p": {"electrons_per_atom": 4.5, "centre_eV": -2.43, "lower_mark_eV": -5.5, "upper_mark_eV": -0.9}, "O 2p": {"electrons_per_atom": 4.9, "centre_eV": -3.8, "lower_mark_eV": -4.6, "upper_mark_eV": -2.7}}, "shares_within_0.3_eV_of_the_valence_band_top_percent": {"P 3p": 82, "Nd 5d": 6, "Cd 4d": 5, "O 2p": 4, "the rest": 3}, "shares_within_0.3_eV_of_the_conduction_band_bottom_percent": {"Nd 5d": 68, "O 2p": 9, "P 3p": 2, "the rest": 21}, "shares_of_the_highest_filled_state_percent": {"P 3p": 85, "O 2p": 5, "Cd 4d": 5, "Nd 5d": 3, "the rest": 2}, "shares_of_the_lowest_empty_state_percent": {"Nd 5d": 77, "O 2p": 7, "P 3p": 1, "the rest": 14}}, "structure": {"cell": {"a": 4.137, "c": 31.893}, "sites": [["Nd", "6c", 0, 0, 0.1213], ["Cd", "6c", 0, 0, 0.3025], ["P", "6c", 0, 0, 0.392], ["O", "6c", 0, 0, 0.1939]], "relaxed_in": "r²SCAN", "starting_structure": "a calculated one, made by putting other elements into a structure from the Materials Project or the Crystallography Open Database and relaxing it with the learned potential PET-OMat"}, "ground_state": {"method": "r²SCAN", "program": "our DFT code", "energy_above_hull_meV_per_atom": 0, "magnetic_order_without_4f_moments": "none"}, "run_times": {"this_property": ["Our DFT code, r²SCAN single point with density of states (8 atoms, 7×7×7 k-mesh, 16×16×16 k-mesh for the density of states): 20 s on 16 vCPUs (Intel Xeon)."]}}